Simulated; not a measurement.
{"formula": "NiInGaF6", "space_group": "P312", "property": "infrared spectrum", "method": {"name": "r²SCAN+U (U = 2.4 eV on Ni), from the harmonic vibrations at Γ and the Born charges, with those charges from Berry phases, and with the electronic permittivity in HSE06", "program": "dft", "known_error": "In our tests of r²SCAN on 200 measured infrared and Raman lines of 41 crystals, half of the frequencies were within 1.6% and nine in ten within 7%, soft ones worst, but no intensity was compared with a measurement; none of those tests was on a magnet."}, "notes": ["In our tests HSE06's electronic permittivity was 5% below the measured one in MnO, and 7 to 25% below PBEsol+U's in four oxides.", "By symmetry, the optical modes are 3A1, seen in Raman spectra alone; 5A2, seen in infrared spectra alone; and 8E, seen in both Raman and infrared spectra.", "Only a few kinds of bond are examined in naming a mode's motion, so it may also stretch others.", "The lines are at their harmonic, transverse frequencies. Stability away from Γ wasn't calculated. Intensities are areas, averaged over directions and for a mole of the formula as it's written. A relative one has the largest as 100, and is null where symmetry forbids the line. Brackets give the direction of the field that is absorbed. Only the main shares of the kinetic energy are given.", "The remaining notes are on the crystal's structure and ground state.", "In our tests on five chlorides and bromides, the gap in r²SCAN with a U was up to 1.5 eV too narrow. We have tested no fluoride, whose gap may be several eV too narrow.", "r²SCAN+U can choose the wrong magnetic order, or give one to a crystal that really has none."], "caution": "The crystal's structure or ground state is in some doubt; see the notes after the results.", "values": {"infrared_active_lines": 13, "strongest_line_cm-1": 378, "its_intensity_km_per_mol": 798, "total_intensity_km_per_mol": 2108, "highest_polar_longitudinal_frequency_cm-1": 523, "lines": [{"frequency_cm-1": 54, "symmetry": "E (⊥ c)", "relative_intensity": 8, "raman_active": true, "kinetic_energy": "In 68%, F 17%"}, {"frequency_cm-1": 55, "symmetry": "A2 (∥ c)", "relative_intensity": 16, "raman_active": false, "kinetic_energy": "In 66%, F 23%"}, {"frequency_cm-1": 136, "symmetry": "E (⊥ c)", "relative_intensity": 0, "raman_active": true, "kinetic_energy": "F 99%"}, {"frequency_cm-1": 140, "symmetry": "A2 (∥ c)", "relative_intensity": 0, "raman_active": false, "kinetic_energy": "F 62%, Ni 28%"}, {"frequency_cm-1": 172, "symmetry": "A2 (∥ c)", "relative_intensity": 0, "raman_active": false, "kinetic_energy": "F 46%, Ga 34%, Ni 19%"}, {"frequency_cm-1": 198, "symmetry": "A1", "relative_intensity": null, "raman_active": true, "kinetic_energy": "F 100%"}, {"frequency_cm-1": 215, "symmetry": "E (⊥ c)", "relative_intensity": 12, "raman_active": true, "kinetic_energy": "F 87%"}, {"frequency_cm-1": 269, "symmetry": "E (⊥ c)", "relative_intensity": 1, "raman_active": true, "kinetic_energy": "Ga 42%, Ni 39%, F 19%"}, {"frequency_cm-1": 303, "symmetry": "E (⊥ c)", "relative_intensity": 25, "raman_active": true, "kinetic_energy": "F 93%", "motion": "stretches Ni–F"}, {"frequency_cm-1": 346, "symmetry": "E (⊥ c)", "relative_intensity": 3, "raman_active": true, "kinetic_energy": "F 99%", "motion": "stretches Ga–F"}, {"frequency_cm-1": 378, "symmetry": "E (⊥ c)", "relative_intensity": 100, "raman_active": true, "kinetic_energy": "F 74%, Ni 19%", "motion": "stretches Ni–F"}, {"frequency_cm-1": 389, "symmetry": "A2 (∥ c)", "relative_intensity": 36, "raman_active": false, "kinetic_energy": "F 64%, Ni 28%", "motion": "stretches Ni–F"}, {"frequency_cm-1": 435, "symmetry": "A1", "relative_intensity": null, "raman_active": true, "kinetic_energy": "F 100%", "motion": "stretches Ni–F"}, {"frequency_cm-1": 451, "symmetry": "A2 (∥ c)", "relative_intensity": 36, "raman_active": false, "kinetic_energy": "F 73%, Ga 26%", "motion": "stretches Ga–F"}, {"frequency_cm-1": 480, "symmetry": "E (⊥ c)", "relative_intensity": 27, "raman_active": true, "kinetic_energy": "F 81%, Ga 18%", "motion": "stretches Ga–F"}, {"frequency_cm-1": 510, "symmetry": "A1", "relative_intensity": null, "raman_active": true, "kinetic_energy": "F 100%", "motion": "stretches Ga–F"}]}, "structure": {"cell": {"a": 5.212, "c": 6.013}, "sites": [["Ni", "1a", 0, 0, 0], ["In", "1d", "1/3", "2/3", 0.5], ["Ga", "1e", "2/3", "1/3", 0], ["F", "6l", 0.3492, 0.0475, 0.8231]], "relaxed_in": "r²SCAN+U (U = 2.4 eV on Ni)", "starting_structure": "a calculated one from the Alexandria database"}, "ground_state": {"method": "r²SCAN+U", "program": "dft", "energy_above_hull_meV_per_atom": 99, "magnetic_order": "ferromagnetic", "kind_of_order_is_decided_in_this_method": false}, "notes_on_the_results": {"notes": ["The Born charges, as means over directions and each element's atoms, are 2.10 for Ni, 1.77 for In, 3.10 for Ga and −1.16 for F. A line's dipole needn't follow from the mean Born charges, since their principal values run from 1.43 to 2.44 for In and from −1.62 to −0.63 for F.", "The remaining notes are on the crystal's structure and ground state.", "The lowest calculated mixture of competing phases rests on the fitted energy of Ni, with which that metal's compounds are usually off by 0.1 eV for each of its atoms, and seldom by over 0.3. Alloys and other metal-rich compounds of Ni are left out in r²SCAN+U, and one of them might lower the mixture.", "The magnetic order is undecided, since the lowest states are too close to rank with confidence.", "The gap depends on the order: in r²SCAN+U and on the same k-points, another state, with opposed spins and no net moment, has a gap that is 0.16 eV wider."]}, "run_times": {"this_property": ["r²SCAN+U finite-difference Γ-point phonons with their ground state (9 atoms, 81 k-points, spin-polarised): 68 s on 16 vCPUs (Intel Xeon).", "r²SCAN+U single point with Berry-phase polarisation, 10 runs (9 atoms, 100 k-points, spin-polarised): 20 to 52 s each on 4 vCPUs (Intel Xeon), summing to 7.6 min.", "HSE06 single point (9 atoms, 3×3×3 k-mesh, spin-polarised): 17 s on 16 vCPUs (Intel Xeon).", "HSE06 DFPT permittivity and Born charges with their ground state (9 atoms, 3×3×3 k-mesh, further k-points of its own for the field's response, spin-polarised): 96 s on 16 vCPUs (AMD EPYC).", "Together these used 79 vCPU-minutes."]}}